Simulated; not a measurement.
{"formula": "Zr4Nb2C3Bi3", "space_group": "C2/c", "property": "Bader charges", "method": {"name": "r²SCAN, with Bader's analysis of the density", "program": "our DFT code", "known_error": "In our tests on over 100 crystals, our DFT code's and VASP's mean charges of an element differed by 0.01 e in the median, and by about 0.3 e at most, in perchlorates, where our DFT code's match a calculation with all the electrons."}, "notes": ["A Bader charge is not an oxidation state: in a salt it's usually smaller, and in an alloy it also counts how the atoms share the space.", "Our own script averages the atoms' charges, and gives any maximum of the density on a bond between two like atoms of a non-metal or metalloid to those atoms.", "Electrons between the atoms, as in an electride, count as an atom's unless the density has a maximum there.", "The values leave out spin–orbit coupling."], "structure": {"cell": {"a": 10.383, "b": 6.032, "c": 14.315, "beta": 104}, "sites": [["Zr", "8f", 0.1117, 0.0812, 0.0849], ["Zr", "8f", 0.2206, 0.0839, 0.4153], ["Nb", "8f", 0.0598, 0.4154, 0.9259], ["C", "4c", 0.25, 0.25, 0], ["C", "8f", 0.0826, 0.2526, 0.5], ["Bi", "4e", 0, 0.903, 0.25], ["Bi", "8f", 0.1606, 0.4216, 0.2495]], "relaxed_in": "r²SCAN", "starting_structure": "a calculated one from the Open Quantum Materials Database"}, "values": {"mean_charges_e": {"Zr": 1.61, "Nb": 1.24, "C": -2.09, "Bi": -0.88}, "mean_basin_volumes_Å3": {"Zr": 14.0, "Nb": 14.9, "C": 14.4, "Bi": 29.5}}, "ground_state": {"method": "r²SCAN", "program": "our DFT code", "energy_above_hull_meV_per_atom": 82, "magnetic_order": "none"}, "run_times": {"this_property": ["Our DFT code, r²SCAN single point with Bader charges (24 atoms, 243 k-points): 67 s on 16 vCPUs (Intel Xeon)."]}}